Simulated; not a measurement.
{"formula": "Rb2CoF4", "space_group": "I4/mmm", "property": "orbital make-up of the electronic states", "method": {"name": "r²SCAN+U (U = 2.3 eV on Co), with Löwdin's projections of the states", "program": "our DFT code", "known_error": "In our tests on eleven compounds of Cr to Ni, VASP's U, which acts on other orbitals than our DFT code's, gave the d states 1 to 9 points more of the valence edge, in one made the lowest empty state another band's, and moved the d states' centre up by up to 0.4 eV and the anion's p down by up to 0.6 in the five where those were compared, while another choice of orbitals often changes a share by 10 to 60% of itself."}, "notes": ["Our DFT code projects the states on free atoms' orbitals, made orthogonal by Löwdin's method, and our own script averages over energy, so counts and shares are approximate.", "A shell's centre is the mean energy of the middle 80% of its filled states, over all its element's atoms, and its marks are the means around their 10% and 90% points. Its count includes its share of the bonds, so a formally empty shell has one too.", "What a shell has below the lowest energy that is counted, as in the 2s bands of N, O and F, is left out, so its count can be short.", "Energies are from the valence-band top, and states are counted down to −12 eV, or −17 for Rb 4p. A shell may have gaps between its marks, so its centre is a mean and needn't be a level. Weight in a distant band can pull a mark far out, and the centre too.", "The U lowers the filled states of the shell that it acts on and raises the empty ones, so these figures depend on its size.", "The shares of the highest filled and the lowest empty state are means over any states that are degenerate with them. Those within 0.3 eV can differ, since a flatter band nearby can outweigh that state.", "The rest of the states lies in shells that aren't named, such as most elements' outer s, or in no orbital, as between the atoms. Most metals' empty p shells aren't projected on, so their neighbours' counts and shares take in part of that weight.", "These states are calculated without spin–orbit coupling, which would split Rb 4p.", "The remaining notes are on the crystal's structure and ground state.", "In our tests on five chlorides and bromides, the gap in r²SCAN with a U was up to 1.5 eV too narrow. We have tested no fluoride, whose gap may be several eV too narrow.", "r²SCAN+U can choose the wrong magnetic order, or give one to a crystal that really has none."], "caution": "The crystal's structure or ground state is in some doubt; see the notes after the results.", "values": {"filled_shells": {"Rb 4p": {"electrons_per_atom": 6.0, "centre_eV": -9.19, "lower_mark_eV": -9.4, "upper_mark_eV": -8.9}, "Co 3d": {"electrons_per_atom": 7.1, "centre_eV": -2.16, "lower_mark_eV": -5.1, "upper_mark_eV": -0.1}, "F 2p": {"electrons_per_atom": 5.8, "centre_eV": -3.31, "lower_mark_eV": -5.0, "upper_mark_eV": -2.1}}, "shares_within_0.3_eV_of_the_valence_band_top_percent": {"Co 3d": 85, "F 2p": 15, "the rest": 1}, "shares_within_0.3_eV_of_the_conduction_band_bottom_percent": {"Co 3d": 96, "F 2p": 3, "the rest": 1}, "shares_of_the_highest_filled_state_percent": {"Co 3d": 82, "F 2p": 17}, "shares_of_the_lowest_empty_state_percent": {"Co 3d": 95, "F 2p": 3, "the rest": 1}}, "structure": {"cell": {"a": 4.137, "c": 13.717}, "sites": [["Rb", "4e", 0, 0, 0.3539], ["Co", "2a", 0, 0, 0], ["F", "4c", 0, 0.5, 0], ["F", "4e", 0, 0, 0.148]], "relaxed_in": "r²SCAN+U (U = 2.3 eV on Co)", "starting_structure": "a calculated one from the Materials Project"}, "ground_state": {"method": "r²SCAN+U", "program": "our DFT code", "energy_above_hull_meV_per_atom": 0, "magnetic_order": "antiferromagnetic"}, "notes_on_the_results": {"notes": ["The highest energy at which Rb 4p holds most of the states is −8.93 eV, and the next band begins 2.80 eV above that.", "The remaining notes are on the crystal's structure and ground state.", "The electrons with a U may settle in several states, and this is the lowest that a search found in this cell."]}, "run_times": {"this_property": ["Our DFT code, r²SCAN+U single point with density of states (14 atoms, 100 k-points, 880-point k-mesh for the density of states, spin-polarised): 61 s on 16 vCPUs (AMD EPYC)."]}}